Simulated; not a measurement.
{"formula": "Na6ZnS4", "space_group": "P6_3mc", "property": "orbital make-up of the electronic states", "method": {"name": "r²SCAN, with Löwdin's projections of the states", "program": "our DFT code", "known_error": "In our tests on 61 crystals, our DFT code and VASP agreed within 0.05 eV on a centre and 1 point on a share nine times in ten, but another choice of orbitals often changes a share by 10 to 60% of itself, and typically moves a centre by 0.1 eV, or by 0.3 for an early metal's d and 0.7 for a metal's p."}, "notes": ["Our DFT code projects the states on free atoms' orbitals, made orthogonal by Löwdin's method, and our own script averages over energy, so counts and shares are approximate.", "A shell's centre is the mean energy of the middle 80% of its filled states, over all its element's atoms, and its marks are the means around their 10% and 90% points. Its count includes its share of the bonds, so a formally empty shell has one too.", "In our tests against measurement (in arXiv:1505.05245 and arXiv:2007.11150), r²SCAN put the d states of Zn and Cd 1.6 to 3.2 eV too high.", "Energies are from the valence-band top, and states are counted down to −17 eV. A shell may have gaps between its marks, so its centre is a mean and needn't be a level. Weight in a distant band can pull a mark far out, and the centre too.", "The shares of the highest filled and the lowest empty state are means over any states that are degenerate with them. Those within 0.3 eV can differ, since a flatter band nearby can outweigh that state.", "The remaining notes are on the crystal's structure and ground state.", "The gap in r²SCAN is typically 20 to 30% too narrow, by our tests."], "caution": "Some of these results are doubtful; see the notes after them.", "structure": {"cell": {"a": 8.889, "c": 6.867}, "sites": [["Na", "6c", 0.1475, 0.8525, 0], ["Na", "6c", 0.4699, 0.5301, 0.327], ["Zn", "2b", "1/3", "2/3", 0.7101], ["S", "2b", "1/3", "2/3", 0.0549], ["S", "6c", 0.188, 0.812, 0.6033]], "relaxed_in": "r²SCAN", "starting_structure": "a calculated one from the Materials Project"}, "values": {"filled_shells": {"Zn 3d": {"electrons_per_atom": 10.0, "centre_eV": -5.65, "lower_mark_eV": -5.7, "upper_mark_eV": -5.3}, "S 3p": {"electrons_per_atom": 5.4, "centre_eV": -1.2, "lower_mark_eV": -2.8, "upper_mark_eV": -0.4}}, "shares_within_0.3_eV_of_the_valence_band_top_percent": {"S 3p": 95, "Zn 3d": 3, "the rest": 2}, "shares_within_0.3_eV_of_the_conduction_band_bottom_percent": {"S 3p": 6, "the rest": 94}, "shares_of_the_highest_filled_state_percent": {"S 3p": 96, "Zn 3d": 3, "the rest": 1}, "shares_of_the_lowest_empty_state_percent": {"S 3p": 1, "the rest": 99}}, "ground_state": {"method": "r²SCAN", "program": "our DFT code", "energy_above_hull_meV_per_atom": 0, "magnetic_order": "none"}, "notes_on_the_results": {"notes": ["The rest of the states lies in shells that aren't named, such as most elements' outer s, or in no orbital, as between the atoms. At the conduction-band bottom it is so large that the named shells are a poor description. Most metals' empty p shells aren't projected on, so their neighbours' counts and shares take in part of that weight."]}, "run_times": {"this_property": ["Our DFT code, r²SCAN single point with density of states (22 atoms, 4×4×4 k-mesh, 8×8×8 k-mesh for the density of states): 39 s on 16 vCPUs (AMD EPYC)."]}}